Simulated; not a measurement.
{"formula": "Ti4V9Al11", "space_group": "Cmmm", "property": "orbital make-up of the electronic states", "method": {"name": "r²SCAN, with Löwdin's projections of the states", "program": "our DFT code", "known_error": "In our tests on 61 crystals, our DFT code and VASP agreed within 0.05 eV on a centre and 1 point on a share nine times in ten, but another choice of orbitals often changes a share by 10 to 60% of itself, and typically moves a centre by 0.1 eV, or by 0.3 for an early metal's d and 0.7 for a metal's p."}, "notes": ["Our DFT code projects the states on free atoms' orbitals, made orthogonal by Löwdin's method, and our own script averages over energy, so counts and shares are approximate.", "A shell's centre is the mean energy of the middle 80% of its filled states, over all its element's atoms, and its marks are the means around their 10% and 90% points. Its count includes its share of the bonds, so a formally empty shell has one too.", "Energies are from the Fermi level, and states are counted down to −17 eV. A shell may have gaps between its marks, so its centre is a mean and needn't be a level. Weight in a distant band can pull a mark far out, and the centre too.", "Densities of states are of both spins, and are converged to about 5%, except beside narrow peaks and in dips. Those at the Fermi level are averaged over about 0.1 eV, so beside a steep edge they take in its tail.", "The rest of the states lies in shells that aren't named, such as most elements' outer s, or in no orbital, as between the atoms. Most metals' empty p shells aren't projected on, so their neighbours' counts and shares take in part of that weight.", "The remaining notes are on the crystal's structure and ground state.", "r²SCAN's large moments on V made several metals' volumes over 5% too large in our tests."], "caution": "The crystal's structure or ground state is in some doubt; see the notes after the results.", "structure": {"cell": {"a": 16.348, "b": 16.269, "c": 2.722}, "sites": [["Ti", "8p", 0.0845, 0.1344, 0], ["V", "2a", 0, 0, 0], ["V", "8p", 0.0861, 0.3808, 0], ["V", "8p", 0.2521, 0.3759, 0], ["Al", "2c", 0.5, 0, 0.5], ["Al", "4h", 0.1527, 0, 0.5], ["Al", "4h", 0.3269, 0, 0.5], ["Al", "4j", 0, 0.26, 0.5], ["Al", "8q", 0.1681, 0.2557, 0.5]], "relaxed_in": "r²SCAN", "starting_structure": "a calculated one from the Alexandria database"}, "values": {"filled_shells": {"Ti 3d": {"electrons_per_atom": 3.0, "centre_eV": -1.47, "lower_mark_eV": -3.7, "upper_mark_eV": -0.3}, "V 3d": {"electrons_per_atom": 4.0, "centre_eV": -1.81, "lower_mark_eV": -3.8, "upper_mark_eV": -0.6}, "Al 3p": {"electrons_per_atom": 2.4, "centre_eV": -3.51, "lower_mark_eV": -7.1, "upper_mark_eV": -1.3}}, "states_at_the_fermi_level_per_eV_per_atom": 0.55, "mean_states_per_eV_per_atom_in_ranges_from_the_fermi_level": {"−1.5 to 0 eV": 0.7, "−0.3 to 0 eV": 0.52, "0 to 0.3 eV": 0.64, "0 to 1.5 eV": 0.91}, "shares_at_the_fermi_level_percent": {"V 3d": 50, "Ti 3d": 28, "Al 3p": 14, "the rest": 8}, "states_at_the_fermi_level_per_eV_per_atom_of_its_element": {"Ti 3d": 0.9, "V 3d": 0.73, "Al 3p": 0.17}}, "ground_state": {"method": "r²SCAN", "program": "our DFT code", "energy_above_hull_meV_per_atom": 93, "magnetic_order": "antiferromagnetic"}, "notes_on_the_results": {"notes": ["Within 1.5 eV of the Fermi level the density of states, per eV and atom and averaged over about 0.1 eV, is highest (1.20) at +1.30 eV. Within 1.5 eV of the Fermi level it is lowest (0.49) at −0.10 eV.", "The remaining notes are on the crystal's structure and ground state.", "Only some starts reach its moments, and DFT often gives such a metal moments that the real one lacks, so this one's may not be real."]}, "run_times": {"this_property": ["Our DFT code, r²SCAN single point with density of states (48 atoms, 7×7×7 k-mesh, 13×13×13 k-mesh for the density of states, spin-polarised): 22 min on 16 vCPUs (Intel Xeon)."]}}